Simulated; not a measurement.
{"formula": "Ba3Ti2VO8", "space_group": "P-3m1", "property": "lattice thermal conductivity", "of": {"temperature_K": 300}, "method": {"name": "harmonic phonons by finite displacements in r²SCAN+U", "program": "Our DFT code for the forces and phonopy 4.13 for the interpolation, with our own scripts for the force constants and sums", "known_error": "In our tests of r²SCAN, 11 of 136 crystals with a measured structure had an imaginary mode, and in 7 crystals whose lowest mode was at 20i to 73i cm⁻¹, VASP's lay within 9 cm⁻¹ of it."}, "notes": ["Its magnetic state has less symmetry than its space group, as has any distortion that comes with it, which can split modes, and where it makes two kinds of one named point, the softer is listed.", "The remaining notes are on the crystal's structure and ground state.", "In our tests on oxides, the gap in r²SCAN with a U missed measured ones by 0.5 eV on average, and was about as often too wide as too narrow.", "r²SCAN+U can choose the wrong magnetic order, or give one to a crystal that really has none."], "caution": "Some of these results are doubtful; see the notes after them.", "structure": {"cell": {"a": 5.8, "c": 7.472}, "sites": [["Ba", "1a", 0, 0, 0], ["Ba", "2d", "1/3", "2/3", 0.3502], ["Ti", "2d", "1/3", "2/3", 0.7807], ["V", "1b", 0, 0, 0.5], ["O", "2d", "1/3", "2/3", 0.0187], ["O", "6i", 0.1666, 0.8334, 0.6811]], "relaxed_in": "r²SCAN+U (U = 1.4 eV on Ti and 1 eV on V)", "starting_structure": "a calculated one from the Alexandria database"}, "values": {"conductivity_W_per_m_K": null}, "ground_state": {"method": "r²SCAN+U", "program": "our DFT code", "energy_above_hull_meV_per_atom": 26, "magnetic_order": "antiferromagnetic"}, "notes_on_the_results": {"notes": ["No conductivity was calculated, since the Boltzmann equation needs every phonon to be real.", "There are imaginary modes at 4 of the 6 wavevectors that were calculated. The lowest calculated mode is 74i cm⁻¹ at Γ. It has 69% of its kinetic energy on O and 29% on Ba, and moves the atoms mostly perpendicular to c. O moves furthest. So the crystal would distort at 0 K, unless zero-point motion prevents it. Heat can make such a structure stable, which harmonic phonons can't show.", "The remaining notes are on the crystal's structure and ground state.", "The lowest calculated mixture of competing phases rests on the fitted energy of V, with which that metal's compounds are usually off by 0.1 eV for each of its atoms, and seldom by over 0.3. Alloys and other metal-rich compounds of V are left out in r²SCAN+U, and one of them might lower the mixture."]}, "run_times": {"this_property": ["Our DFT code, r²SCAN+U single point, 119 runs (spin-polarised): from 36 s to 2.1 min (both of those: 28 atoms, 64 k-points) on 16 vCPUs, summing to 2.1 h.", "Our DFT code, PBEsol+U single point (28 atoms, 24 k-points, spin-polarised): 22 s on 4 vCPUs (AMD EPYC).", "Our DFT code, PBEsol+U single point (28 atoms, 108 k-points, spin-polarised): 21 s on 16 vCPUs (AMD EPYC).", "Our DFT code, PBEsol+U relaxation (28 atoms, 24 k-points, spin-polarised, 5 steps): 14 s on 16 vCPUs (AMD EPYC).", "Our DFT code, PBEsol+U single point with band energies, 3 runs (28 atoms, 108 k-points, spin-polarised): from 13 s (bands at 15 k-points) to 37 s (bands at 75 k-points) on 16 vCPUs (AMD EPYC), summing to 85 s.", "Our DFT code, PBEsol+U DFPT permittivity and Born charges with their ground state (28 atoms, 45 k-points, further k-points of its own for the field's response, spin-polarised): 59 s on 16 vCPUs (AMD EPYC).", "phonopy, phonon spectrum and thermal properties from given force constants (14 atoms): 6 s on 4 vCPUs (AMD EPYC).", "phonopy, phonon density of states from given force constants (14 atoms): 4 s on 4 vCPUs (AMD EPYC).", "Together these used 34 vCPU-hours."]}}